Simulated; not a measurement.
{"film": "amorphous Ga–Zn oxide (Ga:Zn = 2:1)", "defect": "an oxygen vacancy", "method": "Plane-wave PAW DFT in VASP 6.6.1, with the potentials In_d, Ga_d_GW, Zn, O and H, at 450 eV, in a periodic amorphous cell of about 72 metal atoms, made self-consistent at the one k-point (¼, ¼, ¼). Each run begins with a rough one in PBEsol, which in a charged cell gives a BRMIX warning, as it starts from neutral atoms. Every run is a single point at a structure that r²SCAN relaxed in our DFT code, in a cell that a learned potential had quenched. A defect's structure is a minimum from a search about one site. It needn't be the lowest there, nor its charge the stable one. The cell has one defect for about 100 O, and a uniform background cancels any charge. Its O are matched to the perfect film's by the least movement, which also names any vacant site, and a distance from the defect is from the nearest of that site and its H. r²SCAN and LAK are meta-GGAs, and HSE06 is a screened hybrid. A shift is a core electron's binding energy, as XPS sees it, less its element's mean in the perfect cell. An initial-state shift has no hole, and is that of the depth of r²SCAN's 1s level, for the metals too. A shift with the hole comes from the cost in total energy of taking an electron from one atom's O 1s, In 3d, Ga 2p or Zn 2p shell and out of the cell, while the valence electrons relax, without spin, and the atoms and the other core electrons are held. That cost less the 1s level's depth is set against its mean over eight O, or two atoms of that metal, drawn at random from the perfect cell, and the difference is added to the initial-state shift. A defect's cell is aligned with the perfect one on the levels of the half of the atoms that lie furthest from the defect. The atoms described are any hydroxyl's O, the nearest metal to any H on metal and, where electrons are trapped, the nearby metal or pair of metals whose spheres gain most s electrons in r²SCAN. Beside an H, those must also match the metals that hold the electrons in our DFT code. If that leaves no O or no metal, the most changed one is added, which is that within 4 Å whose 1s level the defect moves most, up or down. In, Ga and Zn count as bonded to O within 2.65, 2.35 and 2.5 Å, and to H within 2.45, 2.2 and 2.25, and H to O within 1.3.", "film's_making": "The film is modelled by 8 cubic, periodic and stoichiometric cells of 168 atoms, with no surface and no hydrogen of their own. A learned potential cooled each from a melt, at 10 K/ps from 1,900 to 700 K, at no pressure. r²SCAN relaxed the cells to zero pressure, though a cube keeps a shear stress of about 1 GPa, and aged them: it put a vacancy (neutral, and +2) or a proton at each O, or a hydride beside each metal atom, relaxed, undid that and relaxed again, and kept any form that was over 0.04 eV lower with no O–O or metal–metal bond. A wider search can still find lower ones. A sputtered or ALD film isn't made so, and its structure may differ.", "known_errors": "An initial-state shift can have the wrong sign beside a defect: in our first 450 or so defects, r²SCAN's hole added 0.4 to 1.0 eV at a hydroxyl, and took 0.3 to 1.0 eV from a metal with trapped electrons, 0.2 ± 0.1 from a hydride's metal and 0.1 ± 0.2 from an O beside a vacancy. Beside a charged defect that was alone, with no free carriers, the shifts would be roughly 0.2 eV higher for each positive charge and lower for each negative one, which can be 100% of them, and that isn't added. The few drawn atoms leave the zero of the shifts with a hole unsure by about 0.04 eV, or 8% of a shift of 0.5 eV. In five defects' cells, a cutoff of 600 eV or four k-points moved r²SCAN's shifts by at most 0.01 eV, or 2% of their mean size. Between gases, such shifts were within about 5% of those of PySCF with all electrons, though each metal had only two or three gases. No larger cell was tried, and no second code has repeated a film.", "lab_check": "Against hydroxyls' measured O 1s shifts in eight crystalline hydroxides and oxyhydroxides, r²SCAN's were 14% (0.16 eV) off on average, mostly too small, which passes our bar of 25%. LAK's and HSE06's were 12% off. In amorphous InGaZnO₄, ZnGa₂O₄ and ZnAl₂O₄, seven separations of O 1s from a metal's line, less the same in that metal's own oxide, were 92% (0.23 eV) off in r²SCAN, which misses that bar, though the sources themselves scatter by 0.1 to 0.3 eV. The shifts of metal–metal bonds in GaSe and InSe had the right sign and were 33% too small, but are too few for a test. No shift at a vacancy or a hydride was checked.", "series": "XPS shifts: oxygen vacancies in amorphous Ga–Zn oxide (Ga:Zn = 2:1)", "cell": {"name": "cell 4, site 161", "atoms_with_no_defect": "Ga48 Zn24 O96", "side_Å": 12.8, "film's_density_g/cm³": 5.08}, "charge": "0", "metals_about_the_vacant_site_in_the_perfect_film": "Ga2Zn", "atoms_within_4_Å_of_the_defect_or_described_below,_by_their_numbers_in_this_cell,_xyz_in_Å": "the vacant site: 0.00 0.00 0.00; Ga 42: -0.83 -0.93 -1.17; Zn 66: 1.52 -0.51 -0.67; Ga 30: 0.31 1.11 2.08; O 121: 2.01 0.82 1.32; O 80: -0.36 2.31 -1.50; O 86: -0.76 -0.37 2.65; O 145: -1.37 -2.57 -0.52; O 132: 1.78 0.63 -2.33; O 78: -0.79 2.49 1.68; O 111: -2.30 -0.15 -2.11; Ga 39: -1.27 2.96 -0.05; O 74: -0.13 -1.45 -3.02; O 149: 1.52 -3.05 0.63; Ga 21: 1.39 2.42 -2.13; Zn 56: -1.75 1.59 -2.73; O 95: 2.77 -1.81 -1.66; Ga 6: 0.67 0.08 -3.73; Zn 55: 2.71 2.59 0.65; Ga 23: 0.18 -1.86 3.36; Ga 45: -1.59 -3.38 1.17", "atoms": [{"line": "O 1s of atom 86", "is": "the most changed O within 4 Å", "neighbours_(and_how_many_O_each_metal_has)": "Ga at 1.90 Å (4 O), Ga at 1.91 Å (4 O), Ga at 1.93 Å (4 O)", "from_the_defect_Å": 2.78, "in_the_perfect_film": "Ga at 1.87 Å (4 O), Ga at 1.89 Å (4 O), Ga at 1.95 Å (5 O)", "moved_from_there_Å": 0.14, "initial-state_shift_in_r²SCAN_eV": 0.87, "of_which_the_change_from_the_perfect_film_eV": 0.51, "shift_with_the_hole_eV": {"r²SCAN": 0.84, "LAK": 0.86, "HSE06": 0.9}}, {"line": "Ga 2p of atom 42", "is": "a metal with a share of the trapped electrons", "neighbours": "O at 1.85, 1.92 and 2.05 Å; nearest metal Zn at 2.43 Å", "from_the_defect_Å": 1.71, "in_the_perfect_film": "O at 1.81, 1.82, 1.85 and 1.96 Å; nearest metal Zn at 3.07 Å", "moved_from_there_Å": 0.25, "s_electrons_gained_in_r²SCAN": 0.14, "initial-state_shift_in_r²SCAN_eV": 0.0, "of_which_the_change_from_the_perfect_film_eV": -0.24, "shift_with_the_hole_eV": {"r²SCAN": -0.51, "LAK": -0.52, "HSE06": -0.57}}, {"line": "Zn 2p of atom 66", "is": "a metal with a share of the trapped electrons", "neighbours": "O at 2.03, 2.06 and 2.44 Å; nearest metal Ga at 2.43 Å", "from_the_defect_Å": 1.74, "in_the_perfect_film": "O at 1.98, 2.00, 2.02 and 2.13 Å; nearest metal Ga at 3.06 Å", "moved_from_there_Å": 0.42, "s_electrons_gained_in_r²SCAN": 0.1, "initial-state_shift_in_r²SCAN_eV": 0.85, "of_which_the_change_from_the_perfect_film_eV": 0.44, "shift_with_the_hole_eV": {"r²SCAN": 0.38, "LAK": 0.39, "HSE06": 0.36}}], "other_atoms_within_4_Å": {"columns": "the atom (and its neighbours), its distance from the defect in Å, its initial-state shift in r²SCAN, and the change in that from the perfect film, in eV", "rows": ["Ga 30 (4 O, was 5 O) 2.38 0.38 0.35", "O 121 (Ga2Zn2) 2.54 0.80 0.29", "O 80 (Ga2Zn) 2.77 0.02 0.13", "O 145 (Ga3) 2.96 -0.20 -0.19", "O 132 (Ga2Zn) 3.00 0.03 0.06", "O 78 (Ga2Zn) 3.11 0.12 0.39", "O 111 (Ga2Zn) 3.13 -0.10 -0.23", "Ga 39 (4 O) 3.22 -0.03 0.16", "O 74 (Ga3) 3.35 0.21 -0.33", "O 149 (Ga2) 3.47 -0.65 0.01", "Ga 21 (4 O) 3.51 0.14 0.12", "Zn 56 (4 O) 3.61 -0.63 -0.03", "O 95 (GaZn3) 3.70 0.25 -0.12", "Ga 6 (4 O) 3.79 0.20 -0.13", "Zn 55 (4 O) 3.81 0.11 0.05", "Ga 23 (4 O) 3.85 0.56 0.19", "Ga 45 (4 O) 3.91 0.10 -0.03"]}, "initial-state_shifts_in_r²SCAN_of_the_cell's_95_O": {"mean_change_from_the_perfect_film_of_the_10_within_4_Å_eV": 0.05, "greatest_eV": {"here": 0.88, "at_the_same_sites_in_the_perfect_film": 1.01}, "number_over_+0.8_eV": {"here": 2, "at_the_same_sites_in_the_perfect_film": 1}}, "mean_seconds_for_one_hole_on_16_vCPUs,_with_the_last_two_starting_from_r²SCAN's_orbitals": {"the start in PBEsol": 258, "r²SCAN": 307, "LAK": 320, "HSE06": 2734}, "run_times": ["r²SCAN ground state, with core levels and field gradients, in VASP, 2 runs (167 to 168 atoms): 543 to 762 s each on 16 vCPUs (AMD EPYC).", "single points with a core hole in r²SCAN, then LAK, then HSE06, in VASP, 3 runs (167 atoms): 3,543 to 3,756 s each on 16 vCPUs (AMD EPYC, Intel Xeon).", "LAK ground state, with core levels and field gradients, in VASP (167 atoms): 491 s on 16 vCPUs (Intel Xeon).", "HSE06 ground state, with core levels and field gradients, in VASP (167 atoms): 4,472 s on 16 vCPUs (AMD EPYC)."]}